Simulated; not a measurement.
{"formula": "Bi6HfO8(PO4)2", "space_group": "C2", "property": "point defect", "of": {"defect": "Bi on Hf's site"}, "method": {"name": "r²SCAN supercell at one k-point, searched from several starting structures in PBEsol, relaxed in VASP, given its energies by single points in our DFT code, corrected for its size, and set against HSE06's band edges", "program": "VASP 6.6.1 for the supercells' structures, with our DFT code for their energies, our DFT code for the band edges and the permittivity, and pydefect 0.10.1 for the correction", "known_error": "This sort of defect wasn't checked systematically, but donors' levels deeper than 0.1 eV were 0.4 eV from measured ones on average, and anion vacancies' 0.6 eV; formation energies were 0.5 eV off for Schottky and Frenkel pairs, nearly all in halides, and a like calculation of neutral oxygen vacancies was 0.8 eV off. All those tests but the oxygen vacancies' had VASP's energies for the supercells, and not our DFT code's. The cells weren't relaxed again in our DFT code, which would usually change the energies only slightly. A capture's relaxation and emission peak are more sensitive to that."}, "notes": ["Charges from +1 to −3 were calculated, in a supercell of 75 atoms whose images lie 11.3 Å apart. There, at one mean-value k-point, away from Γ, VASP relaxed 16 defect structures with PBEsol, and then, with r²SCAN, the best at each charge that the defect held. A relaxation stops, often at its first step in the second functional, once it is predicted to gain under 4 meV more in the first or 8 meV in the second, and that gain is counted. One that runs out of steps may have up to 50 meV left. The size correction (after Kumagai and Oba) uses a static permittivity of 19 to 47 by axis.", "The remaining notes are on the crystal's structure and ground state.", "With spin–orbit coupling a gap in r²SCAN is usually too narrow, so it needn't be nearer the real one than the gap without."], "caution": "Some of these results are doubtful; see the notes after them.", "structure": {"cell": {"a": 15.581, "b": 5.458, "c": 11.429, "beta": 132.78}, "sites": [["Bi", "4c", 0.0089, 0, 0.3503], ["Bi", "4c", 0.1654, 0.4974, 0.6786], ["Bi", "4c", 0.1799, 0.5556, 0.0174], ["Hf", "2a", 0, 0.9827, 0], ["P", "4c", 0.1326, 0.4794, 0.2774], ["O", "2b", 0, 0.2493, 0.5], ["O", "2b", 0, 0.7638, 0.5], ["O", "4c", 0.0507, 0.6972, 0.166], ["O", "4c", 0.0683, 0.2427, 0.172], ["O", "4c", 0.1383, 0.4644, 0.4144], ["O", "4c", 0.1465, 0.7367, 0.8189], ["O", "4c", 0.1474, 0.2304, 0.8142], ["O", "4c", 0.1529, 0.9294, 0.058], ["O", "4c", 0.2486, 0.5017, 0.318]], "relaxed_in": "r²SCAN", "starting_structure": "a guess, made by putting other elements into another crystal's structure, and relaxing or resizing it with learned potentials"}, "values": {"host_band_gap_eV": 4.11, "stable_charges": null, "transition_levels": [{"charges": "+1/0", "above_valence_band_eV": null, "below_conduction_band_eV": null}, {"charges": "0/-1", "above_valence_band_eV": null, "below_conduction_band_eV": null}, {"charges": "-1/-3", "above_valence_band_eV": 4.01, "below_conduction_band_eV": 0.1}], "formation_energy_with_fermi_level_at_valence_band_top_eV": {"+1": -0.64, "0": null, "-1": 2.44, "-2": 6.61, "-3": 10.47}, "formation_energy_with_fermi_level_in_mid_gap_eV": null, "growth_for_these_energies": {"favours_the_defect": "most", "chemical_potentials_from_elements_at_0_K_eV": {"Bi": -1.61, "Hf": -9.55}, "in_equilibrium_with": ["O₂ gas at 1000 K and 1 bar", "solid Bi₃O₃(PO₄) (structure by analogy)", "solid Bi₁₅O₂₁(PO₄) from the Materials Project"]}, "opposite_growth": {"chemical_potentials_from_elements_at_0_K_eV": {"Bi": 0.0, "Hf": -6.91}, "in_equilibrium_with": ["elemental Bi", "solid HfO₂ from the Materials Project", "solid BiPO₄ from the Materials Project"], "adds_to_formation_energy_eV": 1.03}, "capture_of_a_carrier": {"charge_before": -3, "captures": "hole", "zero_phonon_line_eV": 3.87, "relaxation_energy_eV": 0.83, "mean_phonon_energy_meV": 44, "huang_rhys_factor": null, "classical_barrier_to_nonradiative_capture_eV": 2.75, "emission_peak_if_radiative_eV": 3.03, "emission_width_at_300_K_eV": 0.54}}, "ground_state": {"method": "r²SCAN", "program": "our DFT code", "energy_above_hull_meV_per_atom": 0, "magnetic_order": "none"}, "notes_on_the_results": {"notes": ["Aligned by the mean electrostatic potential, HSE06's valence-band top lies 0.53 eV below r²SCAN's, and its conduction-band bottom 0.22 eV above r²SCAN's, whose gap is 3.36 eV with the supercell's settings. These values leave out spin–orbit coupling, which narrows the ground state's gap by 0.35 eV. Unless it is said below, a deep level stays put while those edges move, so its depth changes by that edge's shift.", "The formation energies and levels are from single points in our DFT code with r²SCAN, at the same k-point, on the structures that VASP relaxed: the perfect cell's and the defect's at charges of +1, 0, −1, −2 and −3. The elements' energies are our DFT code's too, as the chemical potentials are. The structures, the spins, the orbitals that decide which states count, the trapped hole's binding and the relaxation that follows a capture are VASP's. So are r²SCAN's own gap and band edges above, and the energy by which the perfect crystal traps a carrier, which therefore compares only roughly with the energies here.", "The level (0/−1) isn't settled: at a charge of 0, the search for a trapped hole found only one that has at most a quarter of its orbital on any one atom, and whose depth this method can't give. Such a carrier can still be a small polaron that one atom shares with its neighbours. By r²SCAN or r²SCAN+rVV10, with the self-interaction taken out, most that we examined had over two thirds of their orbital on seven atoms. Whatever that state's energy, the charges +1 and −1 cross 1.54 eV above the valence-band top and 2.57 eV below the conduction-band bottom, so the acceptor level is at least that deep. The charge of +1 may not be stable at all, since the state at a charge of 0 may lie lower. The level (−1/−3) takes more than one electron at once (negative U), and there the charge −2 lies 0.15 eV higher.", "At a charge of +1, it has 6 O at 1.99 to 2.21 Å, where Hf had 6 O at 2.01 to 2.15 Å. At a charge of −1, it has 6 O at 2.20 to 2.43 Å, where Hf had 6 O at 2.01 to 2.15 Å, and lies 0.3 Å off the site, and 4 O atoms have moved 0.6 to 0.8 Å away from the defect's site. At a charge of −3, it has 3 O at 2.15 to 2.39 Å, where Hf had 6 O at 2.01 to 2.15 Å (of which 3 O are now 2.74 to 3.08 Å away), and lies 1.0 Å off the site, and 4 O atoms have moved 0.7 to 0.9 Å away from the defect's site.", "At a charge of −3 the defect can capture a hole from the valence-band top, which frees 3.87 eV. The atoms then move, by 6.6 amu^½ Å in mass-weighted distance, and give 0.83 eV to phonons, so the emission peaks at 3.03 eV. Of that relaxation, 0.25 eV is the correction for the cell's size, mostly for the ions' polarisation beyond it. The motion and its forces are only those within the cell. By the forces that set off that motion, the phonons' mean energy is 44 meV, and so the Huang–Rhys factor is 19. That makes the band 0.45 eV wide at half its height in the cold, and 0.54 eV at 300 K. The two states' parabolas cross 2.8 eV up, which is the classical barrier to capture without light. Any error in HSE06's gap passes into these energies. This capture is at the level (−2/−3), 3.87 eV above the valence-band top and 0.25 eV below the conduction-band bottom. That isn't among the levels above, since the state at a charge of −2 misses being stable by 0.15 eV where it comes nearest. In that state, with one unpaired electron and 57% of the atoms' spin on two Bi, it has 6 O at 2.19 to 2.66 Å, where Hf had 6 O at 2.01 to 2.15 Å, and lies 0.6 Å off the site, and 4 O atoms have moved 0.7 to 0.8 Å away from the defect's site. Stiff modes rule the phonons' mean energy, and far softer ones the atoms' motion, so that Huang–Rhys factor can't be trusted. The hole is taken from its band's edge, though by this method it first traps itself in this crystal, by 0.53 eV, which would lower the zero-phonon line by as much. In our tests in GaN, this method's emission peaks were 0.15 to 0.9 eV too low.", "That near the conduction-band bottom, and at so high a charge, (−1/−3) may not lie in the gap at all, given the error of the correction for the cell's size.", "These further numbers aren't settled. A state at a charge of 0 isn't counted, since a carrier might trap itself more deeply. If it is counted, then by r²SCAN's own states, at +1, 0, −1, −2 and −3, the metastable (0/−1) lies 1.37 eV above the valence-band top. At a charge of 0 the search for a trapped hole found one that is bound by 1.43 eV, but only 24% of it lies on its leading atom. The distortion that traps the hole costs 1.04 eV, so that its light would peak at 1.65 eV.", "There is only a bound on the energy at a charge of 0, so the levels on either side aren't settled, and nor is the energy in mid-gap.", "These numbers aren't settled, and are only for information. The charges that came out stable are +1, −1 and −3. With the Fermi level at the valence-band top, the formation energy came out at 2.42 eV or less at a charge of 0. A bound isn't a run's energy, but that of the next charge with a weakly bound carrier added. Counted from the valence-band top, the runs put the level (+1/−1) at 1.54 eV. In mid-gap the formation energy came out at 0.39 eV.", "O₂ is taken as no richer than at 1000 K and 1 bar, and all else is at 0 K. With the Fermi level less than 0.64 eV above the valence-band top, or less than 1.67 eV below the conduction-band bottom, its energy is below zero, so it would form until it had pushed the Fermi level back.", "The level (−1/−3) lies inside r²SCAN's own conduction band, and would leave the gap if it moved with that edge to HSE06's. Only the nearest neighbours are listed, so longer bonds may be left out. In such a compound of Bi, HSE06's gap may be too wide as well as too narrow, and the levels' depths err with it. The edges' error also passes into the formation energies of charged states, and of those with a shallow or localised carrier.", "The remaining notes are on the crystal's structure and ground state.", "Without spin–orbit coupling, a wide gap in r²SCAN of an oxide of Bi is typically within about 10% of the measured edge of absorption."]}, "run_times": {"this_property": ["Our DFT code, r²SCAN single point, 7 runs: from 18 s (25 atoms, 24 k-points) to 2.6 min (75 atoms, 1 k-point, spin-polarised) on 4 vCPUs, summing to 9.9 min.", "Our DFT code, HSE06 single point with band energies (25 atoms, 24 k-points, bands at 1 k-point): 2.7 min on 16 vCPUs (AMD EPYC).", "Our DFT code, r²SCAN single point with band energies (25 atoms, 72 k-points, bands at 4 k-points): 15 s on 16 vCPUs (AMD EPYC).", "Our DFT code, r²SCAN DFPT Γ-point phonons, permittivity and Born charges with their ground state (25 atoms, 24 k-points, further k-points of its own for the field's response): 1.8 min on 16 vCPUs (AMD EPYC).", "Our DFT code, r²SCAN DFPT Γ-point phonons with their ground state (25 atoms, 120 k-points): 4.3 min on 16 vCPUs (AMD EPYC).", "pydefect, finite-size charge corrections, 26 runs: 2 to 4 s each on 4 vCPUs, summing to 69 s.", "Its runs, timed or not, include those on the perfect crystal, and any on an element, but not those behind its hull of competing phases."]}}